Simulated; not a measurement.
{"formula": "Tl4TeSe", "space_group": "P2_1/m", "property": "relaxed structure and formation energy", "method": {"name": "r²SCAN+rVV10", "program": "our DFT code"}, "notes": ["A learned potential took the relaxation's first steps, and DFT finished it. No distortion of lower symmetry was looked for, except any that an order of spins or orbitals brings, so the crystal may be unstable against one.", "The values with spin–orbit coupling rest on a further run, with no atom moved. All the others leave it out. In our tests on six compounds, our DFT code and VASP differed by 0.01 eV per atom on average in the coupling's effect on the formation energy.", "The hull is built from a list of measured and predicted phases of these elements, in the same method. Most of those were relaxed by a learned potential and then loosely by DFT, which in a few left the potential's cell as it was.", "Without spin–orbit coupling, which lowers free atoms of Tl, Pb, Bi and Po, the cohesive energy is too high.", "A label such as Tl1 counts that element's sites, in the structure's order.", "The formation energy is relative to hcp Tl, trigonal Te and trigonal Se.", "Our list of phases has no other structure of this formula, so none was compared.", "Without spin–orbit coupling, a narrow gap in r²SCAN+rVV10 of a compound of Sb, Te, Hg or Tl can be too wide as well as too narrow.", "With spin–orbit coupling a gap in r²SCAN+rVV10 is usually too narrow, so it needn't be nearer the real one than the gap without."], "caution": "Some of these results are doubtful; see the notes after them.", "structure": {"cell": {"a": 6.187, "b": 6.893, "c": 8.848, "beta": 94.53}, "sites": [["Tl", "2e", 0.1652, 0.25, 0.0631], ["Tl", "2e", 0.82, 0.25, 0.6116], ["Tl", "4f", 0.3101, 0.5055, 0.7517], ["Te", "2e", 0.3238, 0.25, 0.41], ["Se", "2e", 0.6467, 0.25, 0.9215]], "relaxed_in": "r²SCAN+rVV10", "before_relaxation": {"source": "a calculated one from the Alexandria database", "space_group": "P2_1/m", "cell": {"a": 6.52, "b": 7.097, "c": 8.957, "beta": 103.42}, "sites": [["Tl", "2e", 0.1691, 0.25, 0.0357], ["Tl", "2e", 0.8041, 0.25, 0.6306], ["Tl", "4f", 0.3252, 0.5068, 0.7384], ["Te", "2e", 0.3084, 0.25, 0.3982], ["Se", "2e", 0.668, 0.25, 0.935]]}}, "values": {"formation_energy_eV_per_atom": -0.359, "energy_above_hull_meV_per_atom": 24, "cohesive_energy_eV_per_atom": 2.8, "band_gap_eV": 0.58, "gap_is_direct": false, "least_direct_gap_eV": 0.9, "density_g_per_cm3": 9.04, "volume_Å3_per_atom": 31.34, "magnetic_order": "none", "formation_energy_with_spin_orbit_eV_per_atom": -0.295, "band_gap_with_spin_orbit_eV": 0.44, "least_direct_gap_with_spin_orbit_eV": 0.72, "dimensions_of_bonding": 3, "is_polar": false, "nearest_neighbours_Å": {"Tl–Se": 3.02, "Tl–Te": 3.15}, "neighbours": {"Tl1": "1 Te at 3.15 Å, 2 Se at 3.32 and 3.35 Å and 2 Tl at 3.45 Å [TlTeSe₂, flat, with angles of 99, 125 and 136°; 2 more Se at 3.64 Å]", "Tl2": "1 Se at 3.02 Å, 4 Te (1 at 3.43, 2 at 3.56 and 1 at 3.71 Å) and 4 Tl (2 at 3.64 and 2 at 3.66 Å) [distorted TlSeTe₄ trigonal bipyramid]", "Tl3": "2 Se at 3.03 and 3.34 Å, 2 Te at 3.25 and 3.51 Å and 5 Tl at 3.37 to 3.66 Å", "Te": "9 Tl at 3.15 to 3.71 Å", "Se": "7 Tl at 3.02 to 3.35 Å"}, "lowest_mixture_of_other_formulas": [{"formula": "Tl2Se", "space_group": "P3", "share_of_atoms": 0.5, "formation_energy_eV_per_atom": -0.424, "structure_is_by_analogy": true}, {"formula": "Tl2Te", "space_group": "C2/c", "share_of_atoms": 0.5, "formation_energy_eV_per_atom": -0.342, "structure_is_from": "the Materials Project"}], "energy_above_that_mixture_meV_per_atom": 24}, "notes_on_the_results": {"notes": ["With a gap as narrow as this crystal's, r²SCAN+rVV10 can put the wrong valley lowest, as it does in Ge.", "Through its 1 Te and 2 Se, Tl1 shares edges with 2 Tl, and corners with 16 Tl (Tl–Se/Te–Tl 66 to 145°). Through its 4 Te and 1 Se, Tl2 shares faces with 2 Tl, edges with 6 Tl, and corners with 20 Tl (Tl–Te/Se–Tl 60 to 151°). Through its 2 Te and 2 Se, Tl3 shares a face with 1 Tl, edges with 6 Tl, and corners with 13 Tl (Tl–Se/Te–Tl 60 to 149°).", "No moments survive from a start with parallel spins.", "The band gap is indirect, from a point near k = (0.39, 0, 0.07) to a point near k = (0.03, 0, −0.33). The least direct gap lies at a point near k = (0.45, 0, 0.11). Here k is in the reciprocal axes of the conventional cell."], "on_the_method": {"known_error": "On compounds with a large volume per atom in our tests, it missed measured formation enthalpies by 0.06 eV per atom and volumes by 1.7% on average. Its competing phases and elements may have used any of our builds. Put on one zero, their energies agreed within 0.13 meV per atom in nine of ten, but about one magnetic run in fifty ended in another state."}}, "run_times": {"relaxation_and_ground_state": ["The learned potential PET-MAD, first guess at the structure, which DFT may not use (12 atoms): 10 s on 4 vCPUs (AMD EPYC).", "Our DFT code, r²SCAN+rVV10 single point, 2 runs (12 atoms): 28 s (24 k-points, spin-polarised) and 29 s (36 k-points) on 4 vCPUs (Intel Xeon).", "Our DFT code, r²SCAN+rVV10 relaxation, 3 runs (12 atoms): from 11 s (120 k-points, 2 steps) to 85 s (48 k-points, 16 steps) on 16 vCPUs (Intel Xeon), summing to 2.3 min.", "Our DFT code, r²SCAN+rVV10 single point with band energies, 5 runs (12 atoms, 60 k-points): from 13 s (bands at 11 k-points) to 34 s (bands at 128 k-points) on 16 vCPUs (Intel Xeon), summing to 1.7 min.", "Our DFT code, r²SCAN+rVV10+SOC single point with band energies, 2 runs (12 atoms, 36 k-points): 24 s (with a search for the band edges over many further k-points) and 47 s (bands at 16 k-points) on 16 vCPUs (Intel Xeon).", "Together these used 87 vCPU-minutes."]}}